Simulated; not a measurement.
{"material": "amorphous Si₇₁Ba₂₉ oxide", "family": "silicate glasses and oxynitrides", "design": {"base": "Si", "second": "Ba", "second_percent": 29, "third": null, "third_percent": 0, "fourth": null, "fourth_percent": 0, "nitrogen": 0}, "nominal_atomic_percent": {"Ba": 10.7, "O": 63.1, "Si": 26.2}, "method": "One cell of this glass, which learned potentials quenched from the melt and DFT then relaxed. One cell's values scatter about the glass's. Springs kept the hot anions from pairing. So fast a quench leaves more disorder than a real glass has, and the composition may really crystallise or unmix. VASP then calculated the cells in r²SCAN+rVV10 at one k-point, without spin. A cell counts as relaxed if no force is over 0.15 eV/Å. A learned potential proposes how the ions follow a strain or a field, and directions in which it slides are pinned. That can leave one cell's modulus a fifth too high. The moduli are Voigt's averages, an upper bound. Neighbours are counted within 1.32 times the cation's usual distance to its three nearest anions, and their means are over the cations. The mean bond length averages each kind of bond's median. The formation energy is from the elements' crystals and molecules, whose runs had their own cutoff and k-meshes, with no correction. The electrons' responses are plain r²SCAN's. The spectrum is of independent electrons on a finer mesh, with the empty bands raised by HSE06's shift. Tauc's line is fitted where α is 30,000 to 200,000 per cm, and no gap is given where it ends well below the cells' lowest transitions. The index is at 633 nm, from ε∞ in a finite field, with that spectrum's dispersion.", "check_against_measurements": {"summary": "Against measurements on dense films and bulk glasses of oxides and oxynitrides, this method's mean error, and its root-mean-square error in a change, were: density 1% low and 5% (45 cases); Young's modulus 18% low and 21% (29 cases); index 1% high and 3% (34 cases); dielectric constant κ 3% low and 37% (76 cases); Tauc gap 13% low and 23% (31 cases, and 1 with no value). Over amorphous materials of all sorts, they were 1% high and 2% for 50 bond lengths, and 1% high and 13% for 53 coordination numbers. No formation energy or thermal conductivity was compared.", "properties": {"density": {"bar": "met", "least_change_taken_as_resolved": "12%"}, "Young's modulus": {"bar": "missed, with an error in a change of 21% (23% among films), against a bar of 11% and 64% for predicting no change", "least_change_taken_as_resolved": "26%"}, "refractive index": {"bar": "missed, with an error in a change of 4.1% among films, against a bar of 3.5% and 19% for predicting no change", "least_change_taken_as_resolved": "7%"}, "dielectric constant κ": {"bar": "missed, with an error in a change of 37% (45% among films), against a bar of 15% and 90% for predicting no change", "least_change_taken_as_resolved": "45%"}, "Tauc gap": {"bar": "missed, with an error in a change of 23%, against a bar of 9% and 39% for predicting no change", "least_change_taken_as_resolved": "26%"}, "mean bond length": {"bar": "missed, with an error in a change of 2.7% among films, against a bar of 2% and 22% for predicting no change", "least_change_taken_as_resolved": "4%"}, "mean coordination number": {"bar": "missed, with an error in a change of 13% (15% among films), against a bar of 10% and 69% for predicting no change", "least_change_taken_as_resolved": "17%"}}}, "atoms_in_the_cell": {"Ba": 11, "O": 63, "Si": 26}, "density_g_per_cm3": 3.439, "youngs_modulus_gpa": 56.157, "mean_coordination": 4.919, "mean_bond_length_angstrom": 2.116, "formation_energy_ev_per_atom": -3.087, "static_dielectric_constant": 7.4, "refractive_index": 1.602, "tauc_gap_ev": 5.501, "bulk_modulus_gpa": 37.17, "shear_modulus_gpa": 22.495, "electronic_dielectric_constant": 2.525, "hse06_gap_between_levels_at_gamma_ev": 4.252, "failures": [], "structure_from_the_learned_potential": {"cubic_cell_side_angstrom": 11.683, "positions_angstrom": {"Ba": [[8.399, 11.015, 5.568], [0.214, 6.856, 9.534], [5.379, 5.264, 1.886], [0.55, 10.629, 9.286], [2.704, 1.053, 5.286], [3.441, 4.43, 9.623], [7.952, 2.355, 0.129], [9.873, 3.123, 8.43], [10.989, 2.485, 3.448], [3.114, 2.393, 1.539], [5.794, 5.987, 5.687]], "O": [[11.115, 11.213, 11.626], [6.364, 2.644, 2.196], [2.472, 0.229, 7.721], [5.444, 7.672, 3.644], [7.621, 0.501, 3.435], [11.425, 9.779, 5.488], [5.452, 8.056, 8.069], [10.376, 9.011, 10.461], [0.73, 4.284, 9.792], [5.524, 4.906, 8.155], [0.769, 9.773, 2.969], [3.526, 11.191, 10.081], [2.104, 6.377, 0.154], [2.714, 8.509, 1.609], [9.979, 7.938, 2.279], [5.581, 2.288, 8.174], [6.471, 7.953, 1.178], [7.611, 9.583, 8.53], [6.763, 7.737, 10.285], [10.109, 5.586, 7.875], [1.072, 7.75, 6.504], [2.102, 5.824, 5.008], [8.943, 1.672, 6.132], [8.812, 3.702, 4.633], [2.992, 6.912, 8.871], [8.998, 9.948, 1.031], [10.02, 10.382, 3.444], [4.208, 3.896, 0.106], [3.656, 7.503, 6.396], [11.255, 7.365, 4.468], [7.538, 3.429, 9.458], [0.389, 6.468, 2.086], [5.108, 11.419, 8.001], [7.855, 7.075, 7.869], [4.351, 0.006, 0.907], [2.541, 5.081, 2.471], [10.096, 3.855, 11.0], [6.515, 2.304, 4.916], [0.253, 1.948, 11.001], [10.075, 1.595, 1.252], [10.12, 7.987, 6.839], [7.452, 3.754, 6.858], [10.02, 5.444, 3.303], [1.813, 3.254, 4.246], [8.721, 11.114, 10.501], [7.559, 0.485, 8.449], [3.267, 9.469, 8.107], [5.698, 10.053, 2.42], [4.931, 0.788, 3.383], [5.763, 0.748, 10.392], [4.296, 7.707, 11.411], [4.252, 4.418, 4.265], [7.319, 5.578, 3.492], [0.748, 4.154, 0.781], [1.788, 8.769, 10.761], [0.315, 0.348, 4.467], [3.213, 10.621, 3.134], [9.875, 11.012, 8.063], [8.736, 6.171, 5.587], [2.442, 8.353, 4.272], [7.826, 8.98, 3.271], [0.928, 1.041, 1.691], [5.658, 9.926, 11.155]], "Si": [[8.66, 5.27, 4.207], [11.431, 1.016, 0.631], [2.324, 7.33, 5.507], [4.596, 11.17, 2.466], [8.541, 10.902, 8.893], [7.905, 2.762, 5.638], [2.689, 4.593, 4.086], [5.791, 8.336, 11.438], [3.579, 11.026, 8.419], [9.201, 9.334, 2.485], [6.316, 8.573, 2.721], [6.524, 3.691, 8.258], [2.687, 7.943, 0.054], [4.812, 11.286, 11.076], [11.545, 10.582, 4.047], [10.83, 6.812, 3.02], [6.939, 8.115, 8.712], [6.025, 0.858, 8.756], [9.218, 6.611, 7.087], [11.663, 3.602, 11.041], [2.298, 9.265, 2.953], [3.811, 7.925, 8.001], [6.484, 1.599, 3.395], [11.347, 8.211, 5.823], [9.827, 10.205, 11.342], [1.447, 5.502, 1.354]]}}, "structure_relaxed_by_dft": {"cubic_cell_side_angstrom": 11.619, "positions_angstrom": {"Ba": [[8.358, 10.967, 5.533], [0.162, 6.803, 9.508], [5.314, 5.233, 1.833], [0.542, 10.561, 9.224], [2.72, 1.042, 5.257], [3.385, 4.383, 9.511], [7.905, 2.345, 0.2], [9.829, 3.087, 8.409], [10.895, 2.475, 3.47], [3.102, 2.357, 1.564], [5.773, 5.968, 5.658]], "O": [[11.053, 11.106, 11.595], [6.272, 2.69, 2.236], [2.438, 0.287, 7.72], [5.37, 7.674, 3.691], [7.603, 0.537, 3.347], [11.376, 9.731, 5.444], [5.395, 8.052, 8.083], [10.259, 8.946, 10.382], [0.697, 4.223, 9.724], [5.518, 4.934, 8.13], [0.768, 9.711, 2.932], [3.519, 11.126, 10.05], [2.127, 6.314, 0.131], [2.739, 8.446, 1.585], [9.939, 7.919, 2.234], [5.542, 2.306, 8.122], [6.439, 7.882, 1.206], [7.574, 9.54, 8.482], [6.785, 7.67, 10.245], [10.039, 5.545, 7.812], [1.053, 7.693, 6.486], [2.091, 5.748, 5.036], [8.991, 1.708, 6.039], [8.645, 3.699, 4.505], [2.934, 6.87, 8.843], [8.877, 9.901, 1.014], [9.969, 10.356, 3.409], [4.107, 3.866, 0.084], [3.643, 7.46, 6.381], [11.197, 7.309, 4.432], [7.497, 3.407, 9.443], [0.413, 6.449, 2.041], [5.074, 11.362, 7.954], [7.773, 7.04, 7.769], [4.354, 0.005, 0.915], [2.542, 5.058, 2.482], [10.027, 3.84, 11.001], [6.474, 2.216, 4.958], [0.233, 1.903, 10.944], [10.031, 1.561, 1.284], [10.029, 7.957, 6.773], [7.446, 3.731, 6.844], [9.974, 5.407, 3.235], [1.798, 3.211, 4.219], [8.681, 11.105, 10.427], [7.529, 0.502, 8.339], [3.198, 9.437, 8.053], [5.704, 10.0, 2.413], [4.905, 0.774, 3.399], [5.767, 0.749, 10.331], [4.299, 7.66, 11.316], [4.254, 4.365, 4.264], [7.288, 5.682, 3.352], [0.762, 4.103, 0.789], [1.76, 8.717, 10.699], [0.34, 0.365, 4.45], [3.212, 10.538, 3.136], [9.839, 10.96, 7.985], [8.672, 6.125, 5.515], [2.419, 8.258, 4.234], [7.797, 8.917, 3.3], [0.961, 0.988, 1.693], [5.677, 9.867, 11.1]], "Si": [[8.586, 5.275, 4.105], [11.38, 0.97, 0.653], [2.31, 7.27, 5.496], [4.588, 11.097, 2.469], [8.506, 10.859, 8.824], [7.875, 2.753, 5.605], [2.688, 4.545, 4.086], [5.799, 8.275, 11.386], [3.545, 10.985, 8.387], [9.139, 9.303, 2.468], [6.286, 8.511, 2.745], [6.5, 3.699, 8.235], [2.692, 7.885, 0.028], [4.819, 11.221, 11.022], [11.498, 10.543, 4.008], [10.783, 6.784, 2.969], [6.903, 8.071, 8.671], [5.999, 0.874, 8.691], [9.147, 6.568, 7.015], [11.593, 3.557, 11.0], [2.293, 9.189, 2.926], [3.762, 7.893, 7.983], [6.432, 1.605, 3.398], [11.281, 8.168, 5.783], [9.742, 10.147, 11.279], [1.469, 5.456, 1.339]]}}, "run_times": ["melt and quench on the learned potential PET-MAD-S 1.6 (with VASP's single points, to correct its pressure), 6 runs (98 to 100 atoms): 3,159 to 8,072 s each on 4 vCPUs (AMD EPYC, Intel Xeon).", "r²SCAN+rVV10 relaxation in VASP, 6 runs (98 to 100 atoms): 352 to 907 s each on 16 vCPUs (AMD EPYC, Intel Xeon).", "r²SCAN response to a field in VASP, 4 runs (98 to 100 atoms): 1,068 to 2,280 s each on 16 vCPUs (AMD EPYC).", "r²SCAN+rVV10 force constants in VASP, 4 runs (98 to 100 atoms): 402 to 1,012 s each on 16 vCPUs (AMD EPYC, Intel Xeon).", "r²SCAN+rVV10 elastic constants in VASP, 6 runs (98 to 100 atoms): 745 to 1,351 s each on 16 vCPUs (AMD EPYC, Intel Xeon).", "HSE06 levels in VASP, 4 runs (98 to 100 atoms): 224 to 255 s each on 16 vCPUs (AMD EPYC).", "r²SCAN optical spectrum in VASP, 4 runs (98 to 100 atoms): 667 to 1,418 s each on 16 vCPUs (AMD EPYC)."]}